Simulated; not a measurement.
{"formula": "Cs2(OH)At", "space_group": "P2_1/m", "property": "refractive index and optical absorption", "method": {"name": "r²SCAN+rVV10 by independent particles, moved to HSE06's gap, without excitons, local fields, phonons or spin–orbit coupling", "program": "dft", "known_error": "In our tests on 54 crystals with direct gaps over 1.2 eV, it missed the refractive index measured below the gap by 3% on average, while Abbe numbers were about a quarter too high, and absorption near the edge was often only half the measured."}, "notes": ["If p, d or f levels of At form a band edge, spin–orbit coupling mixes them, which can shrink the spread between polarisations.", "The onsets share the error of HSE06's gap. We have no test against measurement on compounds of Po or At, and in our tests on 56 of Tl, Pb or Bi, HSE06 without spin–orbit coupling missed the measured gap by 0.5 eV on average, and was usually too wide.", "The remaining notes are on the crystal's structure and ground state.", "Nearly all the compounds of At from which the hull is built are copies of like elements' compounds, so a missing competing phase is likelier than usual.", "Spin–orbit coupling, left out unless a result names it, is strong in At. In our r²SCAN tests it raised four astatides' formation energies by 0.2 eV per At atom, lowered KAtF₄'s by as much, and narrowed the astatides' gaps by up to 0.9 eV.", "The gap in r²SCAN+rVV10 is typically 20 to 30% too narrow, by our tests.", "With spin–orbit coupling a gap in r²SCAN+rVV10 is usually too narrow, so it needn't be nearer the real one than the gap without."], "caution": "Some of these results are doubtful; see the notes after them.", "structure": {"cell": {"a": 7.803, "b": 4.682, "c": 10.081, "beta": 109.5}, "sites": [["Cs", "2e", 0.1917, 0.25, 0.3639], ["Cs", "2e", 0.2053, 0.25, 0.9688], ["O", "2e", 0.8231, 0.25, 0.8373], ["H", "2e", 0.6917, 0.25, 0.8006], ["At", "2e", 0.6635, 0.25, 0.3015]], "relaxed_in": "r²SCAN+rVV10", "starting_structure": "a guess, made by putting other elements into another crystal's structure, with its cell estimated from like compounds, by learned potentials and a fit to DFT's volumes"}, "values": {"refractive_index_at_long_wavelengths": 1.75, "electronic_permittivity": 3.06, "refractive_index_at_589_nm": 1.79, "refractive_index_at_589_nm_by_polarisation": {"along b": 1.79, "at 37° from a": 1.79, "at 18° from c": 1.8}, "birefringence_at_long_wavelengths": 0.016, "birefringence_at_589_nm": 0.014, "abbe_number": 25, "onset_of_direct_absorption_at_1_per_μm_eV": 4.03, "onset_above_band_gap_eV": 0.13, "onset_of_direct_absorption_at_10_per_μm_eV": 5.03, "direct_absorption_at_589_nm_per_μm": 0, "efficiency_of_an_ideal_solar_cell_0.5_μm_thick_by_direct_absorption_percent": 0.0}, "ground_state": {"method": "r²SCAN+rVV10", "program": "dft", "energy_above_hull_meV_per_atom": 23, "magnetic_order": "none"}, "notes_on_the_results": {"notes": ["Every transition is moved up by 0.53 eV, which makes the least direct gap 3.90 eV, as in HSE06. That is also its band gap.", "The transition across r²SCAN+rVV10's least direct gap, at Γ, is allowed: its Kane energy 2|p|²/m is 1.75 eV, as a mean over polarisations.", "Some polarisation reaches 1 per μm at 3.92 eV, and at 4.68 eV all of them do, a spread of 0.76 eV. The first polarisation lies along b and the last nearly perpendicular to the bc plane, 90° apart.", "Up to 11 eV, the mean ε₂, smoothed by 0.1 eV, has peaks of 3.6 at 6.6 eV and 2.8 at 8.4 eV.", "Spin–orbit coupling, which is left out, narrows the least direct gap by 0.61 eV, and may move the onsets by as much."]}, "run_times": {"this_property": ["HSE06 single point with band energies (10 atoms, 18 k-points, bands at 8 k-points): 30 s on 16 vCPUs (Intel Xeon).", "r²SCAN+rVV10 single point with independent-particle optics, 2 runs (10 atoms, 50 k-points): 54 s (1 k-point for the optics, 25 empty bands) and 15 min (60 empty bands, k·p interpolation between the k-points) on 4 vCPUs (Intel Xeon).", "Together these used 73 vCPU-minutes."]}}